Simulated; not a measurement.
{"formula": "Sc2V4Si3C3", "space_group": "C2/c", "property": "relaxed structure and formation energy", "method": {"name": "r²SCAN", "program": "dft", "known_error": "On alloys and other crystals with few anions or none in our tests, it missed measured formation enthalpies by 0.05 eV per atom and volumes by 1.5% on average. Its competing phases and elements may have used any of our builds. Put on one zero, their energies agreed within 0.13 meV per atom in nine of ten, but about one magnetic run in fifty ended in another state."}, "notes": ["A learned potential took the relaxation's first steps, and DFT finished it. No distortion of lower symmetry was looked for, except any that an order of spins or orbitals brings, so the crystal may be unstable against one.", "The hull is built from a list of measured and predicted phases of these elements, in the same method. Most of those were relaxed by a learned potential and then loosely by DFT, which in a few left the potential's cell as it was.", "In our tests the cohesive energies of 22 transition metals missed by 0.4 eV per atom on average, and a compound carries its elements' errors in proportion.", "The states at the Fermi level are averaged over about 0.1 eV.", "A label such as V1 counts that element's sites, in the structure's order.", "The formation energy is relative to hcp Sc (ferromagnetic in r²SCAN, unlike the real metal; the moments lower that metal by about 40 meV per Sc atom), bcc V, diamond Si and graphite.", "Our list of phases has no other structure of this formula, so none was compared."], "values": {"formation_energy_eV_per_atom": -0.682, "energy_above_hull_meV_per_atom": 30, "cohesive_energy_eV_per_atom": 5.98, "band_gap_eV": 0.0, "states_at_fermi_level_per_eV_per_atom": 0.63, "unenhanced_sommerfeld_coefficient_mJ_per_K2_per_mol_of_atoms": 1.48, "density_g_per_cm3": 4.65, "volume_Å3_per_atom": 12.32, "magnetic_order": "none", "dimensions_of_bonding": 3, "is_polar": false, "nearest_neighbours_Å": {"V–C": 1.99, "Sc–C": 2.28, "Si–Si": 2.6}, "neighbours": {"Sc": "3 C (2 at 2.28 and 1 at 2.29 Å), 8 V at 2.95 to 3.07 Å, 6 Si at 2.98 to 3.27 Å and 2 Sc at 3.34 and 3.44 Å", "V1 and V2": "3 C at 1.99 to 2.02 Å, 3 Si at 2.60 to 2.64 Å, 5 V at 2.73 to 3.05 Å and 4 Sc at 2.95 to 3.07 Å", "Si1 and Si2": "4 Si at 2.60 Å, 4 V at 2.60 to 2.64 Å and 4 Sc at 2.98 to 3.27 Å", "C1 and C2": "4 V at 1.99 to 2.02 Å and 2 Sc at 2.28 to 2.29 Å [CV₄Sc₂ octahedron, angles 85 to 99°]"}, "lowest_mixture_of_other_formulas": [{"formula": "V6C5", "space_group": "P3_112", "share_of_atoms": 0.475, "formation_energy_eV_per_atom": -0.662, "structure_is_from": "the Materials Project"}, {"formula": "ScSi", "space_group": "Cmcm", "share_of_atoms": 0.235, "formation_energy_eV_per_atom": -0.87, "structure_is_from": "the Materials Project"}, {"formula": "Sc2V3Si4", "space_group": "P4_12_12", "share_of_atoms": 0.222, "formation_energy_eV_per_atom": -0.78, "structure_is_from": "the Materials Project"}, {"formula": "SiC", "space_group": "P6_3mc", "share_of_atoms": 0.068, "formation_energy_eV_per_atom": -0.3, "structure_is_from": "the Materials Project"}], "energy_above_that_mixture_meV_per_atom": 30}, "structure": {"cell": {"a": 8.998, "b": 5.182, "c": 13.071, "beta": 104.02}, "sites": [["Sc", "8f", 0.0395, 0.0802, 0.8856], ["V", "8f", 0.112, 0.4061, 0.0813], ["V", "8f", 0.2263, 0.422, 0.4186], ["Si", "4e", 0, 0.4303, 0.25], ["Si", "8f", 0.2418, 0.1544, 0.2516], ["C", "4c", 0.25, 0.25, 0], ["C", "8f", 0.0864, 0.2592, 0.4999]], "relaxed_in": "r²SCAN", "before_relaxation": {"source": "a calculated one from the Open Quantum Materials Database", "space_group": "C2/c", "cell": {"a": 9.028, "b": 5.201, "c": 13.096, "beta": 103.95}, "sites": [["Sc", "8f", 0.0402, 0.0805, 0.8859], ["V", "8f", 0.1118, 0.4068, 0.0814], ["V", "8f", 0.2261, 0.4216, 0.4186], ["Si", "4e", 0, 0.4307, 0.25], ["Si", "8f", 0.2418, 0.1545, 0.2514], ["C", "4c", 0.25, 0.25, 0], ["C", "8f", 0.086, 0.2577, 0.5]]}}, "notes_on_the_results": {"notes": ["Through its 3 C, Sc shares edges with 1 Sc and 2 V, and corners with 1 Sc (Sc–C–Sc 180°) and 8 V. Through its 3 C, each V shares edges with 1 Sc and 2 V, and corners with 4 Sc and 5 V (V–C–V 94 to 180°). That count leaves out Si.", "No lower state came from starting with parallel or opposed spins. The first, coarse run had moments, which died in the relaxation."]}, "run_times": {"relaxation_and_ground_state": ["The learned potential PET-OMat, first guess at the structure, which DFT may not use (24 atoms): 13 s on 4 vCPUs (AMD EPYC).", "r²SCAN single point (24 atoms, 36 k-points, spin-polarised): 56 s on 4 vCPUs (Intel Xeon).", "r²SCAN single point, 12 runs: from 7 s (24 atoms, 120 k-points, light settings) to 94 s (48 atoms, 60 k-points, spin-polarised, light settings) on 16 vCPUs, summing to 5.4 min.", "r²SCAN relaxation, 2 runs (24 atoms, 147 k-points, spin-polarised, 5 steps): 55 to 76 s each on 16 vCPUs.", "r²SCAN single point with band energies (24 atoms, 192 k-points, bands at 234 k-points): 33 s on 16 vCPUs (Intel Xeon).", "Together these used 2.2 vCPU-hours."]}}